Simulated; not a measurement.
{"step": "Al(N(CH3)2)3Cl* → Al(N(CH3)2)3* + Cl*", "face": "Al₃Sc(111)", "about": "Part of a network of reactions for the thermal atomic layer deposition of Al3Sc on itself. The slab was cut from the crystal at rev-vdW-DF2's lattice (a = 4.094 Å), and is 7.3 Å thick, with its lowest 50% of atoms held and Al and Sc outermost. In rev-vdW-DF2 it had the lowest surface energy of 9 endings of 5 low-index faces that aren't polar, each in its smallest cell, at chemical potentials midway between those of the film's equilibria with its two neighbouring solids. In rev-vdW-DF2's tests of this slab with Cl, CO and an adatom, a finer k-mesh than the energies' moved an energy of adsorption by up to 0.03 eV (2.3%), a wider cell (where the site was the same) by 0.04 eV (2.8%), and more held layers by 0.11 eV (7.6%), where the percentages are of those energies' mean size.", "method": "Plane-wave PAW DFT in our DFT code. rev-vdW-DF2 made the structures and vibrations, from starts that learned potentials proposed, and r²SCAN+rVV10, optB88-vdW and RPBE are single points on those structures. optB88-vdW is close kin to rev-vdW-DF2, so their agreement shows little, and RPBE has no dispersion, so it binds large fragments too weakly. A star marks what is adsorbed. Each fragment is alone in its cell on a clean face, where a film that grows is crowded and rough. Energies are electronic, with no zero-point energy unless they say so. The slab is Al84Sc28, with its lowest 56 atoms held, in a cell of 2.03 nm² by 27.5 Å, with a dipole correction. Its k-mesh is 2×2 shifted for structures and 2×2 shifted for energies, which are extrapolated from a Gaussian smearing of 0.2 eV. Each energy had a search for lower electronic states. rev-vdW-DF2's also tested for a magnet, and the other methods have spin only where it found one. Wavenumbers are with the slab held still, so by the reduced mass the stretch of a bond to one of its atoms is too low, by up to about half where that atom is much the lighter. Reactants and products are each at their lowest found, and apart, from runs that aren't among those timed here. For a metal complex that any cycle doses, a whole silane, H2, O2, O3 and N2O, that is only among the forms in which it lands from the gas. Atoms count as bonded within 1.22 times the sum of their covalent radii plus 0.1 Å, and hollows of different stacking aren't told apart.", "search": "The learned potential PET-MAD began 18 scans and 40 guesses with the bonds half made, and refined the lowest, which it also tried at 24 other places. Another learned potential climbed from 32 copies of the lowest tops. DFT tried 4 of the lowest paths, and a lower one may exist. Moves between sites and conformers are taken to be faster than the step. One calculator jumped between all these structures, which is the likely cause of any warning on its trajectory's energy.", "known_errors": ["Against 15 barriers of small molecules on Ru, Rh, Ir and NiAl, derived from measurements (three are those of functionals that match molecular beams, one of them RPBE), the mean absolute error was 0.41 eV (46% of the mean size) in rev-vdW-DF2, 0.50 (55%) in r²SCAN+rVV10, 0.35 (39%) in optB88-vdW and 0.16 (18%) in RPBE. On average rev-vdW-DF2 put the 7 from the gas 0.56 eV (77%) too low, the 5 splittings on the surface 0.29 eV (31%) too low and the 3 recombinations 0.28 eV (22%) too high. In rev-vdW-DF2, 29 differences between them of over 0.2 eV (0.87 on average) were 58% off, and 86% had the right sign. So rev-vdW-DF2 missed our pass mark (0.2 eV and 25%, with differences under 50% off and 85% right in sign). RPBE met it. Trends between faces are barely tested. No measured case had a halogen, a precursor or a large ligand, or was on Mo or a silicide.", "In all 26 whole reactions that were checked against tabulated enthalpies (of metal halides, carbonyls and RuO₄), all four methods put the way from the gaseous precursor to the film too far uphill, by a mean 1.6 to 1.9 eV a molecule (47% to 57% of the mean size). Their spread doesn't show this error, and how it's shared among the steps is unknown.", "A random 162 steps were searched again on PET-MAD alone, about three times as hard and from another seed. In rev-vdW-DF2 its top was over 0.1 eV lower (about 14% of a typical barrier) in 24, and that much higher in 11. Only 10 of the lower ones were converged saddles that lead to the products, and those were at most 0.5 eV lower.", "As a test of the program alone, VASP made r²SCAN+rVV10 single points on the same structures for 1099 steps of smaller fragments without spin. Its barriers differed from our DFT code's by a mean 0.004 eV (0.6% of their mean size), and by at most 0.03."], "outcome": "The top is a saddle that was converged on DFT's forces, with a negative curvature along its mode. DFT relaxations from its two sides gave the structures before and after it. Those could stop at 0.05 eV/Å, so either may be a shelf and no true minimum.", "top_above_the_reactants_eV": {"rev-vdW-DF2": 0.67, "r²SCAN+rVV10": 0.71, "optB88-vdW": 0.72, "RPBE": 0.4, "range": "0.32 eV, 51% of their mean size (0.05 eV without RPBE)"}, "reaction_energy_eV": {"rev-vdW-DF2": 0.0, "r²SCAN+rVV10": 0.02, "optB88-vdW": 0.07, "RPBE": -0.3, "range": "0.37 eV, of values near zero (0.07 eV without RPBE)", "signs": "differ, but only by RPBE's"}, "rates": {"about": "By transition-state theory, at kT/h over the highest in free energy of the top and the two sides, with no tunnelling, diffusion or count of equivalent paths. Where two fragments meet, a constant is per site, and is to be multiplied by both coverages. The adsorbate's atoms vibrate harmonically on a rigid slab, with imaginary modes and those under 50 cm⁻¹ raised to that, which understates the entropy of what is loosely bound.", "°C": [200, 300, 400], "forward": {"rev-vdW-DF2_zero_point_change_to_the_top_eV": -0.07, "rev-vdW-DF2_prefactor_over_the_top_at_300_°C_per_s": "1.9e+14", "log10_rate_constant_per_s": {"rev-vdW-DF2": [7.9, 9.1, 9.9], "r²SCAN+rVV10": [7.4, 8.7, 9.6], "optB88-vdW": [7.3, 8.6, 9.5], "RPBE": [10.7, 11.4, 11.9], "range": [3.4, 2.8, 2.4], "range_without_RPBE": [0.6, 0.5, 0.4]}}, "backward": {"rev-vdW-DF2_zero_point_change_to_the_top_eV": 0.03, "rev-vdW-DF2_prefactor_over_the_top_at_300_°C_per_s": "8.2e+11", "log10_rate_constant_per_s": {"rev-vdW-DF2": [4.6, 5.8, 6.7], "r²SCAN+rVV10": [4.3, 5.6, 6.5], "optB88-vdW": [4.7, 6.0, 6.9], "RPBE": [4.2, 5.5, 6.5], "range": [0.5, 0.5, 0.4], "range_without_RPBE": [0.4, 0.4, 0.4]}}}, "in_rev-vdW-DF2": {"apart": {"Al(N(CH3)2)3Cl*": "N to 1 Al (×3)", "Al(N(CH3)2)3*": "Al to 2 Al and 1 Sc; N to 1 Sc; N to 1 Al", "Cl*": "Cl to 1 Al and 1 Sc"}, "along_the_path": {"before": {"eV_against_the_top_on_the_structures_mesh": -0.22, "parting_Al1–Cl29_Å": 2.21, "bonded": "N to 1 Al; N to 1 Sc; Cl to 1 Al"}, "top": {"eV_against_the_top_on_the_structures_mesh": 0.0, "parting_Al1–Cl29_Å": 2.56, "bonded": "Al to 1 Al and 1 Sc; N to 1 Al; N to 1 Sc; Cl to 1 Al and 1 Sc"}, "after": {"eV_against_the_top_on_the_structures_mesh": -0.66, "parting_Al1–Cl29_Å": 5.16, "bonded": "Al to 2 Al and 1 Sc; N to 1 Al; N to 1 Sc; Cl to 1 Al and 1 Sc"}}, "at_the_top": {"bonds_to_the_slab_Å": {"Al1–Al(s)": [3.11], "Al1–Sc(s)": [3.4], "N15–Al(s)": [2.13], "N24–Sc(s)": [2.35], "Cl29–Al(s)": [2.66], "Cl29–Sc(s)": [2.68]}, "own_bonds_Å": {"Al1–N6": 1.81, "C2–N6": 1.45, "N6–C7": 1.45, "Al1–N15": 1.93, "C11–N15": 1.49, "N15–C16": 1.49, "Al1–N24": 1.93, "C20–N24": 1.49, "N24–C25": 1.49, "Al1–Cl29": 2.56}, "bader_charge_e": -1.03, "bader_charges_e": {"Al1": 2.35, "C2": 0.36, "N6": -1.38, "C7": 0.35, "C11": 0.28, "N15": -1.49, "C16": 0.28, "C20": 0.28, "N24": -1.38, "C25": 0.27, "Cl29": -0.86}, "work_function_eV": {"clean": 4.43, "with_it": 3.94}, "d_band_centre_of_the_bonded_atoms_when_clean_eV": 1.96, "largest_move_of_a_slab_atom_Å": 0.37, "wavenumbers_cm-1": "79i 50 55 62 80 89 98 128 135 145 157 161 179 193 198 209 213 226 237 247 248 276 296 314 341 347 377 389 436 459 518 568 619 871 880 971 999 1003 1056 1063 1066 1070 1077 1079 1122 1122 1125 1147 1187 1195 1253 1371 1378 1393 1400 1403 1408 1414 1418 1422 1426 1430 1434 1436 1446 1447 1453 1454 1470 2829 2845 2857 2865 2867 2875 2879 2903 2928 2933 2949 2957 2958 2997 3007 3014 3033 3036", "structure_Å": "Al1 0.00 0.00 2.87; C2 -0.05 -0.71 5.69; H3 -0.07 -0.07 6.60; H4 0.48 -1.65 5.97; H5 -1.09 -0.97 5.46; N6 0.59 -0.02 4.58; C7 1.94 0.38 4.96; H8 1.92 1.07 5.83; H9 2.57 -0.49 5.24; H10 2.46 0.90 4.14; C11 -2.68 -1.08 3.06; H12 -2.64 -1.02 4.16; H13 -3.36 -1.90 2.79; H14 -3.12 -0.16 2.66; N15 -1.34 -1.33 2.48; C16 -0.94 -2.70 2.93; H17 -0.98 -2.77 4.03; H18 0.06 -2.96 2.59; H19 -1.66 -3.44 2.53; C20 -1.75 2.23 3.12; H21 -1.68 2.03 4.21; H22 -2.64 1.73 2.71; H23 -1.89 3.31 2.98; N24 -0.52 1.80 2.41; C25 0.56 2.69 2.92; H26 0.60 2.65 4.02; H27 1.54 2.40 2.52; H28 0.37 3.73 2.61; Cl29 2.11 -1.23 2.11; Sc(s) -0.83 1.76 0.08; Al(s) -1.44 -1.17 0.37; Sc(s) 3.45 -2.05 -0.05; Al(s) 1.31 -0.04 -0.12"}}, "notes": ["Whatever has over nine atoms other than H is in a wider cell than the rest. Each energy is taken against its own cell's clean slab."], "run_times": ["a search for a fragment's poses with the learned potential PET-MAD (141 atoms): 1,376 s on 16 vCPUs (Intel Xeon).", "a search for a step's saddles with the learned potential PET-MAD (141 atoms): 3,448 s on 16 vCPUs (Intel Xeon).", "rev-vdW-DF2 search for a saddle and its ends in our DFT code, with the learned potential PET-MAD choosing the steps, 2 runs (141 atoms): 968 to 1,819 s each on 16 vCPUs (AMD EPYC, Intel Xeon).", "rev-vdW-DF2 relaxation of a slab in our DFT code (112 atoms): 53 s on 16 vCPUs (AMD EPYC).", "rev-vdW-DF2 single point on a slab in our DFT code, with a search for lower electronic states, 3 runs (112 to 141 atoms): 47 to 405 s each on 16 vCPUs (AMD EPYC).", "r²SCAN+rVV10 single point on a slab in our DFT code, with a search for lower electronic states, 2 runs (112 to 141 atoms): 124 to 153 s each on 16 vCPUs (AMD EPYC).", "optB88-vdW single point on a slab in our DFT code, with a search for lower electronic states, 2 runs (112 to 141 atoms): 37 to 108 s each on 16 vCPUs (AMD EPYC, Intel Xeon).", "RPBE single point on a slab in our DFT code, with a search for lower electronic states, 2 runs (112 to 141 atoms): 37 to 45 s each on 16 vCPUs (AMD EPYC).", "searches for saddles and their ends with a learned potential, and not DFT (141 atoms): 20 s on one shared H100.", "rev-vdW-DF2 force constants of an adsorbate by finite differences in our DFT code, 5 runs (141 atoms): 931 to 1,790 s each on 16 vCPUs (AMD EPYC, Intel Xeon)."]}